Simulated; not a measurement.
{"formula": "Y2Bi2O7", "space_group": "Cm", "property": "Bader charges", "method": {"name": "r²SCAN, with Bader's analysis of the density", "program": "our DFT code", "known_error": "In our tests on over 100 crystals, our DFT code's and VASP's mean charges of an element differed by 0.01 e in the median, and by about 0.3 e at most, in perchlorates, where our DFT code's match a calculation with all the electrons."}, "notes": ["Sites are numbered by element in the order of the structure's list, and are given only where an element's atoms differ by 0.05 e or more.", "A Bader charge is not an oxidation state: in a salt it's usually smaller, and in an alloy it also counts how the atoms share the space.", "Our own script averages the atoms' charges, and gives any maximum of the density on a bond between two like atoms of a non-metal or metalloid to those atoms.", "The values leave out spin–orbit coupling.", "The remaining notes are on the crystal's structure and ground state.", "The gap in r²SCAN is typically 20 to 30% too narrow, by our tests."], "structure": {"cell": {"a": 7.387, "b": 8.129, "c": 5.318, "beta": 96.14}, "sites": [["Y", "4b", 0, 0.2359, 0], ["Bi", "2a", 0.2248, 0, 0.5027], ["Bi", "2a", 0.7373, 0, 0.5279], ["O", "2a", 0.0187, 0, 0.7469], ["O", "2a", 0.4362, 0, 0.7855], ["O", "2a", 0.9793, 0, 0.25], ["O", "4b", 0.2319, 0.2996, 0.7819], ["O", "4b", 0.2924, 0.1912, 0.278]], "relaxed_in": "r²SCAN", "starting_structure": "a calculated one from the Alexandria database"}, "values": {"mean_charges_e": {"Y": 2.26, "Bi": 2.2, "O": -1.27}, "charges_of_unlike_sites_e": {"Bi1": 2.53, "Bi2": 1.87, "O1": -1.23, "O2": -1.22, "O3": -1.27, "O4": -1.32, "O5": -1.28}, "mean_basin_volumes_Å3": {"Y": 12.8, "Bi": 17.1, "O": 14.1}}, "ground_state": {"method": "r²SCAN", "program": "our DFT code", "energy_above_hull_meV_per_atom": 79, "magnetic_order": "none"}, "run_times": {"this_property": ["Our DFT code, r²SCAN single point with Bader charges (11 atoms, 240 k-points): 27 s on 4 vCPUs (AMD EPYC)."]}}